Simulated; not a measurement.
{"formula": "Sc5MnCu4", "space_group": "P4/mmm", "property": "relaxed structure and formation energy", "method": {"name": "r²SCAN", "program": "dft", "known_error": "On magnetic metals in our tests, it missed measured formation enthalpies by 0.08 eV per atom and volumes by 2% on average. Its competing phases and elements may have used any of our builds. Put on one zero, their energies agreed within 0.13 meV per atom in nine of ten, but about one magnetic run in fifty ended in another state."}, "notes": ["A learned potential took the relaxation's first steps, and DFT finished it. No distortion of lower symmetry was looked for, except any that an order of spins or orbitals brings, so the crystal may be unstable against one.", "The hull is built from a list of measured and predicted phases of these elements, in the same method. Most of those were relaxed by a learned potential and then loosely by DFT, which in a few left the potential's cell as it was.", "In our tests the cohesive energies of 22 transition metals missed by 0.4 eV per atom on average, and a compound carries its elements' errors in proportion.", "The states at the Fermi level are averaged over about 0.1 eV.", "A label such as Sc1 counts that element's sites, in the structure's order.", "The formation energy is relative to hcp Sc (ferromagnetic in r²SCAN, unlike the real metal; the moments lower that metal by about 40 meV per Sc atom), antiferromagnetic δ-Mn (lower in r²SCAN than its usual form) and fcc Cu.", "Our list of phases has no other structure of this formula, so none was compared.", "r²SCAN can give a metal moments that are too large, or that the real one lacks, and can choose the wrong order."], "caution": "Some of these results are doubtful; see the notes after them.", "values": {"formation_energy_eV_per_atom": -0.216, "energy_above_hull_meV_per_atom": 24, "cohesive_energy_eV_per_atom": 4.11, "band_gap_eV": 0.0, "states_at_fermi_level_per_eV_per_atom": 0.62, "unenhanced_sommerfeld_coefficient_mJ_per_K2_per_mol_of_atoms": 1.46, "density_g_per_cm3": 5.08, "volume_Å3_per_atom": 17.45, "magnetic_order": "antiferromagnetic", "kind_of_order_is_decided_in_this_method": true, "net_moment_μB_per_formula_unit": 0.0, "dimensions_of_bonding": 3, "is_polar": false, "nearest_neighbours_Å": {"Sc–Cu": 2.79, "Sc–Mn": 2.94}, "neighbours": {"Sc1": "8 Cu at 2.79 Å and 6 Sc (4 at 3.23 and 2 at 3.25 Å)", "Sc2": "8 Cu at 2.82 Å and 6 Sc (4 at 3.23 and 2 at 3.25 Å)", "Sc3": "4 Cu at 2.79 Å, 4 Mn at 2.94 Å and 5 Sc (4 at 3.23 and 1 at 3.25 Å)", "Mn": "8 Sc at 2.94 Å and 4 Mn at 3.23 Å", "Cu1": "8 Sc (4 at 2.79 and 4 at 2.82 Å) and 6 Cu (1 at 3.20, 4 at 3.23 and 1 at 3.30 Å)", "Cu2": "8 Sc (4 at 2.79 and 4 at 2.82 Å) and 5 Cu (4 at 3.23 and 1 at 3.30 Å)"}, "shortest_distances_of_other_pairs_Å": {"Mn–Cu": 3.45}, "lowest_mixture_of_other_formulas": [{"formula": "ScCu", "space_group": "Pm-3m", "share_of_atoms": 0.7, "formation_energy_eV_per_atom": -0.27, "structure_is_from": "the Materials Project"}, {"formula": "Sc2Cu", "space_group": "Pnma", "share_of_atoms": 0.15, "formation_energy_eV_per_atom": -0.205, "structure_is_by_analogy": true}, {"formula": "ScMn2", "space_group": "Fd-3m", "share_of_atoms": 0.15, "formation_energy_eV_per_atom": -0.138, "structure_is_by_analogy": true}], "energy_above_that_mixture_meV_per_atom": 24}, "structure": {"cell": {"a": 3.232, "c": 16.703}, "sites": [["Sc", "1a", 0, 0, 0], ["Sc", "2g", 0, 0, 0.1944], ["Sc", "2g", 0, 0, 0.3889], ["Mn", "1d", 0.5, 0.5, 0.5], ["Cu", "2h", 0.5, 0.5, 0.0957], ["Cu", "2h", 0.5, 0.5, 0.2934]], "relaxed_in": "r²SCAN", "before_relaxation": {"source": "a calculated one from the Alexandria database", "space_group": "P4/mmm", "cell": {"a": 3.238, "c": 16.567}, "sites": [["Sc", "1a", 0, 0, 0], ["Sc", "2g", 0, 0, 0.1991], ["Sc", "2g", 0, 0, 0.3989], ["Mn", "1d", 0.5, 0.5, 0.5], ["Cu", "2h", 0.5, 0.5, 0.0987], ["Cu", "2h", 0.5, 0.5, 0.2982]]}}, "notes_on_the_results": {"notes": ["In its magnetic order, a distortion strains the crystal by up to 0.7%, which is averaged out in the structure that is given."]}, "run_times": {"relaxation_and_ground_state": ["The learned potential PET-OMat, first guess at the structure, which DFT may not use (10 atoms): 10 s on 4 vCPUs (Intel Xeon).", "r²SCAN single point, 4 runs (10 atoms, spin-polarised): from 15 s (50 k-points) to 40 s (484 k-points) on 4 vCPUs, summing to 1.7 min.", "r²SCAN single point, 9 runs (spin-polarised): from 13 s (20 atoms, 128 k-points, light settings) to 50 s (20 atoms, 264 k-points) on 16 vCPUs (AMD EPYC), summing to 4.1 min.", "r²SCAN relaxation, 2 runs (spin-polarised): 20 s (10 atoms, 256 k-points, 6 steps) and 51 s (20 atoms, 120 k-points, 5 steps) on 16 vCPUs (AMD EPYC).", "r²SCAN single point with band energies (20 atoms, 264 k-points, bands at 128 k-points, spin-polarised): 79 s on 16 vCPUs (AMD EPYC).", "Together these used 1.9 vCPU-hours."]}}